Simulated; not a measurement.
{"formula": "Sc6Ga2Al", "space_group": "Immm", "property": "optical response and colour of a metal", "method": {"name": "r²SCAN", "program": "dft", "known_error": "In our tests on 21 metals, its reflectance near 633 nm missed the measured one by 4 percentage points in the median, but by 19 to 28 in copper, TiN and AuAl₂, and in an earlier test by 38 in VN."}, "notes": ["The spectrum is that of independent particles, without local fields or spin–orbit coupling. The free electrons' damping isn't calculated, but taken as 0.1 eV. The transitions between bands are smeared by 0.1 eV, and their lifetimes, which would smooth peaks and dips, are left out.", "A reflectance is a flat surface's at normal incidence, and the colour is that of its mirror reflection in daylight. They and ε are means over polarisations. The film is free-standing and has that mean ε, and the sunlight is AM1.5G. The sphere is far smaller than the wavelength, and a value for a range is a mean over photon energy.", "The lowest plasmon is taken as the first energy at which ε₁ rises through zero with an ε₂ under 2, or under 5 if that zero is sharp. The strongest peak of energy loss can lie far higher. Over 8 eV ε₁ often grazes zero, so the plasmon can be many eV wide, and another zero could have counted. Its energy hasn't been tested against measurement."], "structure": {"cell": {"a": 8.822, "b": 8.966, "c": 9.856}, "sites": [["Sc", "8l", 0, 0.2049, 0.1799], ["Sc", "8m", 0.3026, 0, 0.2435], ["Sc", "8n", 0.3175, 0.2755, 0], ["Ga", "4e", 0.1554, 0, 0], ["Ga", "4i", 0, 0, 0.3757], ["Al", "2b", 0, 0.5, 0.5], ["Al", "2d", 0.5, 0, 0.5]], "relaxed_in": "r²SCAN", "starting_structure": "a calculated one from the Alexandria database"}, "values": {"unscreened_plasma_energy_of_free_electrons_eV": 1.22, "least_unscreened_plasma_energy_over_polarisations_eV": 1.02, "polarisation_of_plasmon_and_onset": "along b", "lowest_plasmon_eV": 13.79, "interband_onset_eV": null, "reflectance_percent": {"450 nm": 48, "550 nm": 53, "633 nm": 56, "650 nm": 57}, "permittivity_at_633_nm": {"ε1": -3.9, "ε2": 17}, "interband_ε2": {"0.5 eV": 39, "0.75 eV": 46, "1 eV": 45, "1.25 eV": 38, "1.5 eV": 27, "2 eV": 16, "3 eV": 8.6, "5 eV": 6.9}, "plasmonic_quality_−ε1/ε2_at_633_nm": 0.23, "colour_CIELAB": {"L*": 78, "a*": 1, "b*": 5, "C*": 5}, "sunlight_absorbed_by_an_opaque_piece_percent": 43, "daylight_through_a_10_nm_film_percent": 30, "width_of_hyperbolic_range_eV": 0.0, "absorption_of_a_small_sphere_in_water_um2_per_um3": {"400 to 700 nm": 22, "700 to 1350 nm": 4.8}, "mean_interband_ε2_from_800_to_2500_nm": 40}, "ground_state": {"method": "r²SCAN", "program": "dft", "energy_above_hull_meV_per_atom": 23, "magnetic_order": "none"}, "notes_on_the_results": {"notes": ["The free electrons' plasma energy is 1.22 eV (1.0 along a, 1.4 along b and 1.2 along c). The plasmon is given for light polarised along b, where the crystal conducts best. That polarisation's ε₁ first rises through zero at 0.17 eV, but with an ε₂ of 96 that is too damped to count as a plasmon. The lowest zero that is sharp, or has little loss, is the plasmon at 13.79 eV.", "Up to 8 eV, the mean ε₂ of the transitions between bands has local peaks of 46 at 0.8 eV and 9.1 at 5.6 eV. For light polarised along b, the ε₂ of the transitions between bands is already over 1 at 0.3 eV, the lowest energy that is looked at, so no onset is given. A clear window, in which it stays under 1 just above the plasmon, is looked for only where the plasmon lies under 5 eV.", "At 633 nm, depending on the polarisation, it reflects 54% along a, 55% along b and 60% along c, a contrast of 6 points.", "The absorption of a small sphere of it in water has no strong, clear peak between 0.5 and 5 eV, but rises to 56 μm² per μm³ by 5 eV. The sphere's plasmon needs ε₁ near −3.5 and a small ε₂.", "From 3.70 eV to 4.14 eV, ε₁ is negative for one polarisation and positive for another, and that is the widest of several such stretches. But to count as hyperbolic it has to be larger in size than ε₂ in both, and no such range is 0.05 eV wide. Within that stretch it comes nearest at 4.00 eV, where ε is −0.62 + 6.5i along a, 0.38 + 6.5i along b and 1.9 + 5.3i along c."]}, "run_times": {"this_property": ["r²SCAN single point with independent-particle optics (18 atoms, 192 k-points, 48-point k-mesh for the optics, 266 bands, k·p interpolation between the k-points): 53 s on 16 vCPUs (AMD EPYC)."]}}